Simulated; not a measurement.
{"formula": "Cs2RbSrF5", "space_group": "Immm", "property": "spin–orbit splittings at the band edges", "method": {"name": "r²SCAN with spin–orbit coupling", "program": "dft", "known_error": "In our tests on 11 semiconductors with no atom heavier than tellurium, r²SCAN's split-off energies were typically 5% under the measured ones (in Carrier and Wei, arXiv:cond-mat/0403409), while its gaps are usually too narrow, and its spin splittings have had only one test against measurement (Sakano et al., arXiv:1205.3005)."}, "notes": ["The bands, and so the gap, were made self-consistent with spin–orbit coupling, with no atom moved.", "The crystal has an inversion, which with time reversal keeps every level twofold, so no band's spins are split.", "Coordinates of k are in the reciprocal axes of the conventional cell.", "The remaining notes are on the crystal's structure and ground state.", "The gap of a halide in r²SCAN is typically 25 to 35% too narrow, by our tests."], "structure": {"cell": {"a": 4.638, "b": 6.691, "c": 14.203}, "sites": [["Cs", "4i", 0, 0, 0.2848], ["Rb", "2b", 0, 0.5, 0.5], ["Sr", "2d", 0.5, 0, 0.5], ["F", "2c", 0.5, 0.5, 0], ["F", "8l", 0, 0.2518, 0.1218]], "relaxed_in": "r²SCAN", "starting_structure": "a calculated one from the Alexandria database"}, "values": {"r²SCAN_gap_without_the_coupling_eV": 5.97, "r²SCAN_gap_with_the_coupling_eV": 5.95, "valence_top_at": "near k = (0.5, 0, 0)", "conduction_bottom_at": "Γ", "valence_spin_splitting_meV": 0, "valence_spin_splitting_coefficient_α_eV_Å": 0, "conduction_spin_splitting_meV": 0, "conduction_spin_splitting_coefficient_α_eV_Å": 0}, "ground_state": {"method": "r²SCAN", "program": "dft", "energy_above_hull_meV_per_atom": 74, "magnetic_order": "none"}, "notes_on_the_results": {"notes": ["Without the coupling, neither edge is a threefold level that lies clear of the other bands, so no split-off energy is given."]}, "run_times": {"this_property": ["r²SCAN+SOC single point with band energies (9 atoms, 48 k-points, with a search for the band edges over many further k-points): 17 s on 16 vCPUs (Intel Xeon)."]}}